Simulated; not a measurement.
{"formula": "NaTl(SeO4)2", "space_group": "C2/m", "property": "spin–orbit splittings at the band edges", "method": {"name": "r²SCAN with spin–orbit coupling", "program": "dft", "known_error": "In our tests on 11 semiconductors with no atom heavier than tellurium, r²SCAN's split-off energies were typically 5% under the measured ones (in Carrier and Wei, arXiv:cond-mat/0403409), while its gaps are usually too narrow, and its spin splittings have had only one test against measurement (Sakano et al., arXiv:1205.3005)."}, "notes": ["The bands, and so the gap, were made self-consistent with spin–orbit coupling, with no atom moved.", "The crystal has an inversion, which with time reversal keeps every level twofold, so no band's spins are split.", "Coordinates of k are in the reciprocal axes of the conventional cell.", "The remaining notes are on the crystal's structure and ground state.", "The gap in r²SCAN is typically 20 to 30% too narrow, by our tests."], "structure": {"cell": {"a": 8.457, "b": 5.654, "c": 7.384, "beta": 91.17}, "sites": [["Na", "2a", 0, 0, 0], ["Tl", "2c", 0, 0, 0.5], ["Se", "4i", 0.3634, 0, 0.7359], ["O", "4i", 0.2614, 0, 0.5412], ["O", "4i", 0.2637, 0, 0.9183], ["O", "8j", 0.0205, 0.2613, 0.2677]], "relaxed_in": "r²SCAN", "starting_structure": "a guess, made by putting other elements into another crystal's structure, and relaxing or resizing it with learned potentials"}, "values": {"r²SCAN_gap_without_the_coupling_eV": 2.18, "r²SCAN_gap_with_the_coupling_eV": 2.18, "valence_top_at": "zone-boundary point k = (1, 0, 0)", "conduction_bottom_at": "Γ", "valence_spin_splitting_meV": 0, "valence_spin_splitting_coefficient_α_eV_Å": 0, "conduction_spin_splitting_meV": 0, "conduction_spin_splitting_coefficient_α_eV_Å": 0}, "ground_state": {"method": "r²SCAN", "program": "dft", "energy_above_hull_meV_per_atom": 0, "magnetic_order": "none"}, "notes_on_the_results": {"notes": ["Without the coupling, neither edge is a threefold level that lies clear of the other bands, so no split-off energy is given."]}, "run_times": {"this_property": ["r²SCAN+SOC single point with band energies (12 atoms, 48 k-points, with a search for the band edges over many further k-points): 7 s on 16 vCPUs (Intel Xeon)."]}}